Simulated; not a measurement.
{"formula": "TmNi2Ge2", "space_group": "I4/mmm", "property": "plasma frequency and Fermi velocity", "method": {"name": "r²SCAN", "program": "Our DFT code and BoltzTraP2 26.3.1", "known_error": "In our tests on 28 metals, its plasma frequencies missed the measured ones by 13% in the median and were mostly too high, most of all in the magnets Fe and FeSn, at 1.7 and 2.6 times the measured."}, "notes": ["BoltzTraP2 interpolated the bands from 264 irreducible k-points. The sums over the Fermi surface are at 300 K, without spin–orbit coupling. The plasma frequency is Drude's, unscreened. All electrons are taken to have one mean free path λ, which isn't calculated. Correlations that make electrons heavier are left out.", "The remaining notes are on the crystal's structure and ground state.", "Tm is calculated as trivalent, with its 4f electrons held in the core, so their moment and levels are left out. Its PAW file is pslibrary's, regenerated with an added f projector that was set by agreement with VASP."], "values": {"plasma_frequency_eV": 5.03, "rms_fermi_velocity_1e5_m_per_s": 5.04, "resistivity_times_mean_free_path_1e-16_ohm_m2": 10.8, "lowest_plasma_frequency_eV": 4.51, "highest_plasma_frequency_eV": 5.94, "resistivity_times_mean_free_path_along_best_axis_1e-16_ohm_m2": 8.73, "resistivity_times_mean_free_path_along_worst_axis_1e-16_ohm_m2": 12.3}, "structure": {"cell": {"a": 4.008, "c": 9.662}, "sites": [["Tm", "2a", 0, 0, 0], ["Ni", "4d", 0, 0.5, 0.25], ["Ge", "4e", 0, 0, 0.3719]], "relaxed_in": "r²SCAN", "starting_structure": "a calculated one from the Materials Project"}, "ground_state": {"method": "r²SCAN", "program": "our DFT code", "energy_above_hull_meV_per_atom": 0, "magnetic_order_without_4f_moments": "none"}, "notes_on_the_results": {"notes": ["The plasma frequency is 4.51 eV in the ab plane and 5.94 along c, with a root mean square of 5.03. On their own k-mesh, these sums have 0.59 states per eV and atom at the Fermi level.", "The resistivity times λ is 12.3 × 10⁻¹⁶ Ω m² in the ab plane and 8.73 along c, with a harmonic mean of 10.8."]}, "run_times": {"this_property": ["Our DFT code, r²SCAN single point with band energies, 3 runs (5 atoms, 576 k-points): from 12 s (bands at 100 k-points) to 20 s (bands at 320 k-points) on 4 vCPUs (AMD EPYC), summing to 46 s.", "BoltzTraP2, band interpolation and Boltzmann transport, 2 runs (5 atoms, 4 bands): 8 s (100 irreducible k-points) and 9 s (264 irreducible k-points) on 4 vCPUs (AMD EPYC).", "Together these used 4.2 vCPU-minutes."]}}